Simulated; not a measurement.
{"property": "binding energies and charge levels of a defect pair", "host": "monoclinic ZrO₂", "formula": "ZrO2", "space_group": "P2_1/c", "defect": "F on a site of O next to F on a site of O", "symbol": "F_O–F_O", "method": "The defects' values and the gaps are calculated by DFT, and not measured. The main ones are the hybrid HSE06's, with PBE0's and r²SCAN's beside them where those were obtained. The program is the DFT code, a plane-wave PAW code, at 420 eV, with one mean-value k-point in each supercell. In every functional the cell is held at r²SCAN's lattice, and the host's sites and the distances between them are r²SCAN's. At each charge r²SCAN relaxed many starts in the small cell (sites, bonds made or broken, spins and random moves), and the best of those in the main cell. HSE06 then relaxed the best few at the charges that might be stable, with further starts where a carrier might settle on one atom. PBE0, whose gap is wider, relaxed HSE06's lowest states again. Charged cells have Kumagai and Oba's correction (Phys. Rev. B 89, 195205), by our own code, with the static permittivity. Band edges are the perfect crystal's in the same functional, a hybrid's from a coarse mesh plus r²SCAN's change to a fine one, and they aren't shifted to the measured gap. As a check of the size, r²SCAN's lowest structures were relaxed again in the large cell. There is no spin–orbit coupling, dispersion term or vibrational energy. Each run's spin is collinear and fixed. Open shells with no net spin were tried only on dangling bonds in a covalent crystal, or where some moments had turned over by themselves. Holes on separate anions were mostly tried only with parallel spins, so their net spin is undecided.", "known_error": "Against 60 measured levels of pairs, most of them in Si and none a deep one in an oxide, this method's HSE06 missed by 0.09 eV on average and by at most 0.42, so close levels or spins may be in the wrong order, and 14 of the 60 came out metastable or at or beyond a band's edge. Against 18 measured binding energies HSE06 missed by 0.21 eV on average and by at most 0.74, nearly always binding too strongly. Other functionals' values weren't checked against measurements. Levels in wide-gap oxides and nitrides are probably less sure, since they move with the share of exact exchange. The large cell moved about 95% of r²SCAN's levels and bindings by 0.09 eV or less, though it tends to move a layered host's further. Searching 61 defects again, with three times the random moves, found a lower state in HSE06 for 5 of them, by 0.2 to 0.5 eV, and at 7 of 183 stable charges.", "definitions": "The two parts are nearest neighbours of their kinds of site, and an interstitial lies beside its partner or on an atom beside it. A binding energy is the separate parts' energy less the pair's, so it's positive where they attract. At a fixed charge the parts share it in the cheapest way that their counted states allow, which may leave a hole (h⁺) or an electron (e⁻) to the crystal. At a given Fermi level each has its own stable charge, and electrons come and go at that level. A neutral defect is the lowest of its neutral state and its charged ones with their carriers given to the crystal, at the band's edge or self-trapped. Each charge has the lowest sites, shape and spin that were found for it, so a level may join states on unlike sites. Levels are thermodynamic. Stable charges, structures and unlabelled values are HSE06's. A level at or just beyond an edge is of a localised state, and may lie inside the real gap, above all where HSE06's is too narrow. Another functional's values are for the same charges, from its own valence band, and may lie outside its own gap. They're left out where no such state was obtained in it, or its lowest isn't counted. A state isn't counted if a carrier has over 30% of its weight spread on the far half of the atoms, so shallow, hydrogen-like levels are missing, and such a donor or acceptor shows as charged across the gap. Nor is one in which the host breaks down at an extreme charge, by joining its anions with more holes than the parts bring or by further atoms leaving their sites, though most that have a milder charge's shape do count, as do most pairs with v_O at +2. Such states weren't searched in full. A state's energy is its cell's less the perfect cell's, with its electrons exchanged at the valence band's top and no reservoir for its atoms. Its nearest atoms are in Å from its middle. An atom's moment is the spin in its share of the cell, which can be a neighbour's dangling bond's. A small v is a vacancy.", "notes_with_values_in_HSE06_unless_they_name_another_method": ["Some of these results are doubtful; see the notes after them."], "band_gap_eV": {"HSE06": 5.21, "PBE0": 5.97, "r2SCAN": 4.16}, "binding_energies": {"at_fixed_charge": [{"reaction": "F_O(+1) + F_O(+1) → F_O–F_O(+2)", "binding_eV": {"HSE06": -0.17, "PBE0": -0.17, "r2SCAN": -0.18, "r2SCAN_in_the_large_cell": -0.18}}, {"reaction": "F_O(0) + F_O(+1) → F_O–F_O(+1)", "binding_eV": {"HSE06": 0.08, "PBE0": 0.09}}, {"reaction": "F_O(0) + F_O(0) → F_O–F_O(0)", "binding_eV": {"HSE06": 0.13, "PBE0": 0.14}}], "by_fermi_level_in_HSE06": [{"fermi_level": "the host's own trapped hole's", "reaction": "F_O(+1) + F_O(+1) → F_O–F_O(+2)", "binding_eV": {"HSE06": -0.17}}, {"fermi_level": "mid-gap", "reaction": "F_O(+1) + F_O(+1) → F_O–F_O(+2)", "binding_eV": {"HSE06": -0.17}}, {"fermi_level": "the conduction band's bottom", "reaction": "F_O(0) + F_O(0) → F_O–F_O(0)", "binding_eV": {"HSE06": 0.13}}], "between_neutral_defects_in_HSE06": {"binding_eV": {"HSE06": 0.13}, "with_their_carriers_in_the_crystal": []}, "further_apart_in_r2SCAN": {"charge": 2, "about": "Some pairings beyond nearest neighbours, on the nearest pair's kinds of site, each relaxed once at its spin, with no search. A negative energy means that it's bound more strongly.", "pairings": [{"sites_apart_Å": 3.97, "energy_above_the_nearest_pair_eV": {"r2SCAN": -0.06}}, {"sites_apart_Å": 4.03, "energy_above_the_nearest_pair_eV": {"r2SCAN": -0.07}}, {"sites_apart_Å": 4.81, "energy_above_the_nearest_pair_eV": {"r2SCAN": -0.01}}, {"sites_apart_Å": 5.03, "energy_above_the_nearest_pair_eV": {"r2SCAN": -0.03}}]}}, "stable_charges_in_HSE06": [2, 1, 0], "charge_transition_levels": [{"transition": "(+2/+1)", "above_valence_band_eV": {"HSE06": 4.82, "PBE0": 5.22, "r2SCAN": 4.0, "r2SCAN_in_the_large_cell": 3.99}, "below_conduction_band_in_HSE06_eV": 0.39}, {"transition": "(+1/0)", "above_valence_band_eV": {"HSE06": 5.02, "PBE0": 5.43}, "below_conduction_band_in_HSE06_eV": 0.19}], "levels_at_or_just_beyond_an_edge_in_HSE06": [{"transition": "(0/-1)", "above_valence_band_eV": {"HSE06": 5.22, "PBE0": 5.62}, "below_conduction_band_in_HSE06_eV": -0.01, "below_conduction_band_in_PBE0_eV": 0.35}], "parts_alone": {"F_O": {"stable_charges_in_HSE06": [1, 0], "charge_transition_levels": [{"transition": "(+1/0)", "above_valence_band_eV": {"HSE06": 5.07, "PBE0": 5.48}, "below_conduction_band_in_HSE06_eV": 0.14}]}}, "states": [{"method": "HSE06", "charge": 2, "stable_for_fermi_levels_eV": [0.0, 4.82], "net_spin_μB": 0, "structure": "One F lies on a 3-fold site of O, with 3 Zr at 2.18 to 2.35 Å, 4 O at 2.50 to 2.79 Å and 1 F at 2.67 Å. One F lies on a 3-fold site of O, with 3 Zr at 2.17 to 2.31 Å, 4 O at 2.49 to 2.78 Å and 1 F at 2.67 Å. Those two atoms are 2.67 Å apart.", "energy_eV": {"HSE06": -488.672}, "of_which_Kumagai_Oba_correction_eV": 0.296, "nearest_atoms": ["F -0.19 -0.38 1.27", "F 0.19 0.38 -1.27", "Zr -1.58 1.60 -1.58", "Zr -2.01 -1.57 1.05", "Zr 1.12 1.26 0.66", "Zr 1.53 -1.17 -2.06", "Zr 0.62 -1.12 3.34", "O 2.48 -0.02 -0.37", "O 2.05 0.08 2.27", "O -0.68 2.16 0.31", "O -1.12 -2.16 2.91", "O 0.68 -0.36 -3.84", "O -0.24 -2.17 -2.29", "O -0.69 -2.96 0.32", "O -0.58 0.41 3.95", "O -0.26 2.98 -2.30", "O -2.55 -0.03 -0.33", "O -2.14 0.08 -2.96", "O -2.99 0.02 2.29", "O 1.67 -2.61 2.04"]}, {"method": "HSE06", "charge": 1, "stable_for_fermi_levels_eV": [4.82, 5.02], "net_spin_μB": 1, "structure": "One F lies on a 3-fold site of O, with 3 Zr at 2.20 to 2.29 Å, 5 O at 2.49 to 2.81 Å and 1 F at 2.72 Å. One F lies on a 3-fold site of O, with 3 Zr at 2.16 to 2.29 Å, 4 O at 2.54 to 2.75 Å and 1 F at 2.72 Å. Those two atoms are 2.72 Å apart. Its largest moments, in μB, are 0.43 on Zr.", "energy_eV": {"HSE06": -483.853}, "of_which_Kumagai_Oba_correction_eV": 0.085, "nearest_atoms": ["F -0.19 1.25 -0.50", "F 0.19 -1.25 0.50", "Zr -1.53 -2.50 0.16", "Zr -1.48 2.88 0.23", "Zr 1.70 0.13 -0.33", "Zr -1.01 0.57 -2.52", "Zr 1.08 -2.04 2.45", "O -2.44 1.74 -1.45", "O -0.65 -3.10 2.03", "O 0.73 -0.50 -2.10", "O 2.58 -0.90 1.41", "O -0.64 2.09 2.03", "O -0.13 -0.52 3.09", "O 0.21 2.09 -3.15", "O 0.30 3.86 0.44", "O -2.07 -0.96 -1.23", "O -0.22 -3.88 -0.57", "O -2.52 -0.89 1.40", "O 2.21 1.66 1.15"], "next_state_found": {"method": "HSE06", "higher_by_eV": {"HSE06": 0.13}, "net_spin_μB": 1, "structure": "One F lies on a 3-fold site of O, with 3 Zr at 2.18 to 2.35 Å, 4 O at 2.51 to 2.79 Å and 1 F at 2.69 Å. One F lies on a 3-fold site of O, with 3 Zr at 2.19 to 2.29 Å, 5 O at 2.48 to 2.83 Å and 1 F at 2.69 Å. Those two atoms are 2.69 Å apart. Its largest moments, in μB, are 0.32 on Zr."}}, {"method": "HSE06", "charge": 0, "stable_for_fermi_levels_eV": [5.02, 5.21], "net_spin_μB": 0, "structure": "One F lies on a 3-fold site of O, with 3 Zr at 2.19 to 2.29 Å, 5 O at 2.50 to 2.82 Å and 1 F at 2.69 Å. One F lies on a 3-fold site of O, with 3 Zr at 2.15 to 2.30 Å, 3 O at 2.54 to 2.68 Å and 1 F at 2.69 Å. Those two atoms are 2.69 Å apart.", "energy_eV": {"HSE06": -478.835}, "of_which_Kumagai_Oba_correction_eV": 0, "nearest_atoms": ["F -0.17 1.23 -0.51", "F 0.17 -1.23 0.51", "Zr -1.51 -2.52 0.14", "Zr -1.46 2.85 0.21", "Zr 1.74 0.04 -0.39", "Zr -0.98 0.56 -2.54", "Zr 1.10 -2.06 2.43", "O -2.42 1.72 -1.46", "O 0.76 -0.47 -2.14", "O -0.64 -3.11 2.02", "O 2.60 -0.92 1.41", "O -0.11 -0.54 3.08", "O -0.62 2.07 2.02", "O 0.32 3.84 0.42", "O 0.22 2.09 -3.17", "O -2.51 -0.91 1.38", "O -2.05 -0.98 -1.24", "O -0.21 -3.91 -0.58", "O 2.23 1.63 1.13"], "next_state_found": {"method": "HSE06", "higher_by_eV": {"HSE06": 0.06}, "net_spin_μB": 2, "structure": "One F lies on a 3-fold site of O, with 3 Zr at 2.21 to 2.29 Å, 5 O at 2.49 to 2.82 Å and 1 F at 2.74 Å. One F lies on a 3-fold site of O, with 3 Zr at 2.20 to 2.26 Å, 4 O at 2.54 to 2.77 Å and 1 F at 2.74 Å. Those two atoms are 2.74 Å apart. Its largest moments, in μB, are 0.43 on Zr and 0.32 on Zr."}}, {"method": "HSE06", "charge": -1, "stable_for_fermi_levels_eV": null, "net_spin_μB": 1, "structure": "One F lies on a 3-fold site of O, with 3 Zr at 2.17 to 2.30 Å and 4 O at 2.47 to 2.75 Å. One F lies on a 3-fold site of O, with 3 Zr at 2.19 to 2.28 Å, 5 O at 2.53 to 2.79 Å and 1 F at 2.83 Å. Those two atoms are 2.83 Å apart. Its largest moments, in μB, are 0.35 on Zr.", "energy_eV": {"HSE06": -473.619}, "of_which_Kumagai_Oba_correction_eV": 0.054}, {"method": "HSE06", "charge": -2, "stable_for_fermi_levels_eV": null, "net_spin_μB": 0, "structure": "One F lies on a 3-fold site of O, with 3 Zr at 2.18 to 2.30 Å and 4 O at 2.47 to 2.75 Å. One F lies on a 3-fold site of O, with 3 Zr at 2.18 to 2.27 Å and 6 O at 2.53 to 2.81 Å. Those two atoms are 2.94 Å apart.", "energy_eV": {"HSE06": -468.32}, "of_which_Kumagai_Oba_correction_eV": 0.223}], "search": {"charges_tried": [-4, -3, -2, -1, 0, 1, 2], "r2SCAN_relaxations_in_the_small_cell": 422, "r2SCAN_relaxations_in_the_main_cell": 24, "HSE06_relaxations": 16}, "host_crystal": {"lattice": "relaxed in r²SCAN", "primitive_cell_Å": ["5.1540 0.0000 -0.0098", "0.0000 5.2256 0.0000", "-0.8618 0.0000 5.2606"], "atoms_Å": ["Zr 0.9036 0.2201 1.5249", "Zr 3.3885 5.0055 3.7259", "Zr 3.8195 2.8328 1.0956", "Zr 0.4727 2.3927 4.1552", "O -0.1904 3.8812 2.7459", "O 4.4826 1.3444 2.5049", "O 4.0516 1.2684 5.1352", "O 0.2405 3.9572 0.1156", "O 1.6574 0.8734 3.4432", "O 2.6348 4.3522 1.8076", "O 2.2039 3.4861 4.4379", "O 2.0883 1.7394 0.8129"], "static_permittivity_in_r2SCAN_xx_yy_zz": [22.5, 21.0, 16.8], "supercells": {"small": {"atoms": 72, "nearest_image_Å": 9.6}, "main": {"atoms": 144, "nearest_image_Å": 12.5, "matrix": [[-1, -2, -1], [1, -2, 1], [-2, 1, 1]], "k_point": [0.23, -0.23, 0.208]}, "large": {"atoms": 288, "nearest_image_Å": 16}}}, "notes_on_the_results": {"notes_with_values_in_HSE06_unless_they_name_another_method": ["F_O–F_O(0) has another spin within 0.1 eV, so its spin is undecided.", "In HSE06 the host traps a hole by itself, 0.17 eV from the band's edge, so a further one that a defect holds no more than 0.05 eV deeper isn't counted."]}, "run_times": ["search of many r²SCAN relaxations, four at a time, in the small cell, 9 runs (72 atoms): 713 to 1,673 s each on 16 vCPUs (AMD EPYC).", "r²SCAN relaxation, in the main cell, 29 runs: 39 to 328 s each on 8 vCPUs (AMD EPYC).", "HSE06 band edges, in the primitive cell (12 atoms): 15 s on 32 vCPUs (AMD EPYC).", "r²SCAN band edges, in the primitive cell, 2 runs (12 atoms): 4 to 33 s each on 32 vCPUs (AMD EPYC).", "HSE06 relaxation, in the main cell, 17 runs: 6 to 21 s each on one H100.", "r²SCAN relaxation, in the large cell, 6 runs: 4 to 12 s each on one H100.", "PBE0 relaxation, in the main cell, 6 runs: 5 to 15 s each on one H100.", "PBE0 band edges, in the primitive cell (12 atoms): 13 s on 32 vCPUs (AMD EPYC)."]}